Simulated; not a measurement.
{"formula": "MgIrSn", "space_group": "Pnma", "property": "orbital make-up of the electronic states", "method": {"name": "r²SCAN, with Löwdin's projections of the states", "program": "our DFT code", "known_error": "In our tests on 61 crystals, our DFT code and VASP agreed within 0.05 eV on a centre and 1 point on a share nine times in ten, but another choice of orbitals often changes a share by 10 to 60% of itself, and typically moves a centre by 0.1 eV, or by 0.3 for an early metal's d and 0.7 for a metal's p."}, "notes": ["Our DFT code projects the states on free atoms' orbitals, made orthogonal by Löwdin's method, and our own script averages over energy, so counts and shares are approximate.", "A shell's centre is the mean energy of the middle 80% of its filled states, over all its element's atoms, and its marks are the means around their 10% and 90% points. Its count includes its share of the bonds, so a formally empty shell has one too.", "Energies are from the Fermi level, and states are counted down to −12 eV, or −17 for Sn 5s and Sn 5p. A shell may have gaps between its marks, so its centre is a mean and needn't be a level. Weight in a distant band can pull a mark far out, and the centre too.", "Densities of states are of both spins, and are converged to about 5%, except beside narrow peaks and in dips. Those at the Fermi level are averaged over about 0.1 eV, so beside a steep edge they take in its tail.", "The rest of the states lies in shells that aren't named, such as most elements' outer s, or in no orbital, as between the atoms. Most metals' empty p shells aren't projected on, so their neighbours' counts and shares take in part of that weight.", "These states are calculated without spin–orbit coupling, which would split Ir 5d and Sn 5p."], "values": {"filled_shells": {"Ir 5d": {"electrons_per_atom": 8.4, "centre_eV": -2.73, "lower_mark_eV": -4.6, "upper_mark_eV": -1.1}, "Sn 5s": {"electrons_per_atom": 1.5, "centre_eV": -8.06, "lower_mark_eV": -9.6, "upper_mark_eV": -3.5}, "Sn 5p": {"electrons_per_atom": 3.1, "centre_eV": -3.42, "lower_mark_eV": -5.7, "upper_mark_eV": -0.7}}, "states_at_the_fermi_level_per_eV_per_atom": 0.35, "mean_states_per_eV_per_atom_in_ranges_from_the_fermi_level": {"−1.5 to 0 eV": 0.49, "−0.3 to 0 eV": 0.43, "0 to 0.3 eV": 0.32, "0 to 1.5 eV": 0.32}, "shares_at_the_fermi_level_percent": {"Ir 5d": 41, "Sn 5p": 36, "Sn 5s": 5, "the rest": 17}, "states_at_the_fermi_level_per_eV_per_atom_of_its_element": {"Ir 5d": 0.44, "Sn 5s": 0.053, "Sn 5p": 0.39}}, "structure": {"cell": {"a": 8.741, "b": 4.476, "c": 6.335}, "sites": [["Mg", "4c", 0.1248, 0.25, 0.2286], ["Ir", "4c", 0.3827, 0.25, 0.9816], ["Sn", "4c", 0.1554, 0.25, 0.7119]], "relaxed_in": "r²SCAN", "starting_structure": "a calculated one from the Alexandria database"}, "ground_state": {"method": "r²SCAN", "program": "our DFT code", "energy_above_hull_meV_per_atom": 0, "magnetic_order": "none"}, "notes_on_the_results": {"notes": ["Within 1.5 eV of the Fermi level the density of states, per eV and atom and averaged over about 0.1 eV, is highest (0.90) at the lower end of that range. Within 1.5 eV of the Fermi level it is lowest (0.21) at +0.85 eV."]}, "run_times": {"this_property": ["Our DFT code, r²SCAN single point with density of states (12 atoms, 192 k-points, 1,320-point k-mesh for the density of states): 31 s on 16 vCPUs (AMD EPYC)."]}}